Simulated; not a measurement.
{"formula": "Cs3As2Cl9", "space_group": "P-3m1", "property": "band gap", "method": {"name": "HSE06, without phonons or spin–orbit coupling, but for the values that name the coupling", "program": "dft", "known_error": "In our tests on 150 semiconductors to which it gave 1 to 4 eV, HSE06 missed the measured gap by 0.3 eV on average, and was up to about 1 eV too narrow in ionic ones."}, "values": {"band_gap_eV": 3.2, "gap_type": "direct", "valence_top_at": "Γ", "conduction_bottom_at": "Γ", "least_direct_gap_eV": 3.2, "band_gap_with_spin_orbit_eV": 3.18}, "structure": {"cell": {"a": 7.311, "c": 8.918}, "sites": [["Cs", "1a", 0, 0, 0], ["Cs", "2d", "1/3", "2/3", 0.3239], ["As", "2d", "1/3", "2/3", 0.8124], ["Cl", "3e", 0.5, 0, 0], ["Cl", "6i", 0.1782, 0.8218, 0.6697]], "relaxed_in": "r²SCAN+rVV10", "starting_structure": "a calculated one from the Materials Project"}, "ground_state": {"method": "r²SCAN+rVV10", "program": "dft", "energy_above_hull_meV_per_atom": 0, "band_gap_eV": 2.65, "magnetic_order": "none"}, "notes_on_the_results": {"notes": ["The gap with spin–orbit coupling is HSE06's, less the 0.02 eV that the coupling takes from the gap in r²SCAN on this structure.", "The remaining notes are on the crystal's structure and ground state.", "The crystal's relaxation began in space group P321 with 14 atoms in the primitive cell, and ended within 0.03 Å of the higher symmetry of space group P-3m1."]}, "run_times": {"this_property": ["HSE06 single point with band energies (14 atoms, 36 k-points, bands at 3 k-points): 27 s on 16 vCPUs (AMD EPYC).", "r²SCAN single point, 2 runs (14 atoms): 10 s (36 k-points) and 11 s (5×5×5 k-mesh) on 4 vCPUs (AMD EPYC).", "r²SCAN single point with band energies, 3 runs (14 atoms, 36 k-points): from 10 s (bands at 14 k-points) to 18 s (bands at 24 k-points) on 4 vCPUs (AMD EPYC), summing to 38 s.", "r²SCAN+SOC single point with band energies (14 atoms, 36 k-points, with a search for the band edges over many further k-points): 14 s on 16 vCPUs (AMD EPYC).", "Together these used 15 vCPU-minutes.", "Of these, the runs added for a study of the band edges with spin–orbit coupling (methods run: r²SCAN, r²SCAN+SOC) used 7.7 vCPU-minutes.", "A calculation may also rest on runs that weren't added for it."]}}